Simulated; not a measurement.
{"formula": "FePt3", "space_group": "P6_3/mmc", "property": "optical response and colour of a metal", "method": {"name": "r²SCAN", "program": "dft", "known_error": "In our tests on 21 metals, its reflectance near 633 nm missed the measured one by 4 percentage points in the median, but by 19 to 28 in copper, TiN and AuAl₂, and in an earlier test by 38 in VN."}, "notes": ["The spectrum is that of independent particles, without local fields or spin–orbit coupling. The free electrons' damping isn't calculated, but taken as 0.1 eV. The transitions between bands are smeared by 0.1 eV, and their lifetimes, which would smooth peaks and dips, are left out.", "A reflectance is a flat surface's at normal incidence, and the colour is that of its mirror reflection in daylight. They and ε are means over polarisations. The film is free-standing and has that mean ε, and the sunlight is AM1.5G. The sphere is far smaller than the wavelength, and a value for a range is a mean over photon energy.", "These are the figures of the magnetic order that is given, and can change much with that order. The plasma energy and colour can be far off if the moments are false.", "The lowest plasmon is taken as the first energy at which ε₁ rises through zero with an ε₂ under 2, or under 5 if that zero is sharp.", "The remaining notes are on the crystal's structure and ground state.", "r²SCAN puts the magnetic metals Cr, Fe and Co too low in energy beside many of their compounds, so one that has been made can seem unstable, most of all where that element is among its competing phases.", "r²SCAN can give a metal moments that are too large, or that the real one lacks, and can choose the wrong order."], "values": {"unscreened_plasma_energy_of_free_electrons_eV": 5.03, "least_unscreened_plasma_energy_over_polarisations_eV": 4.7, "polarisation_of_plasmon_and_onset": "along c", "lowest_plasmon_eV": null, "interband_onset_eV": null, "reflectance_percent": {"450 nm": 65, "550 nm": 68, "633 nm": 68, "650 nm": 68}, "permittivity_at_633_nm": {"ε1": -7.5, "ε2": 43}, "interband_ε2": {"0.5 eV": 78, "0.75 eV": 42, "1 eV": 28, "1.25 eV": 27, "1.5 eV": 35, "2 eV": 41, "3 eV": 17, "5 eV": 6.4}, "plasmonic_quality_−ε1/ε2_at_633_nm": 0.17, "colour_CIELAB": {"L*": 86, "a*": -1, "b*": 3, "C*": 3}, "sunlight_absorbed_by_an_opaque_piece_percent": 35, "daylight_through_a_10_nm_film_percent": 11, "width_of_hyperbolic_range_eV": 0.0, "absorption_of_a_small_sphere_in_water_um2_per_um3": {"400 to 700 nm": 9.9, "700 to 1350 nm": 3.6}, "mean_interband_ε2_from_800_to_2500_nm": 38}, "structure": {"cell": {"a": 5.527, "c": 4.454}, "sites": [["Fe", "2c", "1/3", "2/3", 0.25], ["Pt", "6h", 0.832, 0.664, 0.25]], "relaxed_in": "r²SCAN", "starting_structure": "a calculated one from the Alexandria database"}, "ground_state": {"method": "r²SCAN", "program": "dft", "energy_above_hull_meV_per_atom": 48, "magnetic_order": "ferromagnetic"}, "notes_on_the_results": {"notes": ["The free electrons' plasma energy is 5.03 eV (4.7 across c and 5.6 along c). The plasmon is given for light polarised along c, where the crystal conducts best. That polarisation's ε₁ first rises through zero at 1.12 eV, but with an ε₂ of 29 that is too damped to count as a plasmon. That polarisation has no plasmon up to 24 eV.", "Up to 8 eV, the mean ε₂ of the transitions between bands has a local peak of 50 at 1.8 eV. For light polarised along c, the ε₂ of the transitions between bands is already over 1 at 0.3 eV, the lowest energy that is looked at, so no onset is given.", "At 633 nm, depending on the polarisation, it reflects 66% across c and 72% along c, a contrast of 6 points.", "The absorption of a small sphere of it in water has no strong, clear peak between 0.5 and 5 eV, but rises to 83 μm² per μm³ by 5 eV. The sphere's plasmon needs ε₁ near −3.5 and a small ε₂.", "From 6.84 eV to 6.98 eV, ε₁ is negative for one polarisation and positive for another, and that is the widest of several such stretches. But to count as hyperbolic it has to be larger in size than ε₂ in both, and no such range is 0.05 eV wide. Within that stretch it comes nearest at 6.87 eV, where ε is −0.10 + 3.8i across c and 0.09 + 3.5i along c.", "The remaining notes are on the crystal's structure and ground state.", "The crystal lies 48 meV per atom above another structure of this formula, a measured one (COD 9013737) in space group Pm-3m."]}, "run_times": {"this_property": ["r²SCAN single point with independent-particle optics (8 atoms, 891 k-points, 153 bands, k·p interpolation between the k-points, spin-polarised): 5.2 min on 4 vCPUs (AMD EPYC)."]}}